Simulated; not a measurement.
{"formula": "SiC", "space_group": "F-43m", "property": "point defect", "of": {"defect": "Ge on C's site"}, "method": {"name": "r²SCAN supercell at one k-point, searched from several starting structures in PBEsol, corrected for its size, and set against HSE06's band edges, with the energies of the states that are stable or nearly so from a larger supercell of 144 atoms", "program": "VASP 6.6.1, with our DFT code for the band edges and the permittivity, and pydefect 0.10.1 for the correction", "known_error": "This sort of defect wasn't checked systematically, but donors' levels deeper than 0.1 eV were 0.4 eV from measured ones on average, and anion vacancies' 0.6 eV; formation energies were 0.5 eV off for Schottky and Frenkel pairs, nearly all in halides, and a like calculation of neutral oxygen vacancies was 0.8 eV off; those tests had no larger supercell."}, "notes": ["Each charge's spin was chosen at a k-point that splits degenerate levels, and in PBEsol unless another came close there, so a higher one may be the true one. An electron that might trap itself beside it wasn't sought. Only the nearest neighbours are listed, so longer bonds may be left out.", "The remaining notes are on the crystal's structure and ground state.", "The gap in r²SCAN is typically 20 to 30% too narrow, by our tests."], "caution": "Some of these results are doubtful; see the notes after them.", "structure": {"cell": {"a": 4.356}, "sites": [["Si", "4a", 0, 0, 0], ["C", "4c", 0.25, 0.25, 0.25]], "relaxed_in": "r²SCAN", "starting_structure": "a measured one from the Crystallography Open Database"}, "values": {"host_band_gap_eV": 2.23, "stable_charges": [1, 0], "further_charges_may_be_stable": true, "transition_levels": [{"charges": "+1/0", "above_valence_band_eV": 0.67, "below_conduction_band_eV": 1.56}], "formation_energy_with_fermi_level_at_valence_band_top_eV": {"+1": 3.52, "0": 4.19}, "formation_energy_with_fermi_level_in_mid_gap_eV": 4.19, "growth_for_these_energies": {"favours_the_defect": "most", "chemical_potentials_from_elements_at_0_K_eV": {"Ge": 0.0, "C": -0.6}, "in_equilibrium_with": ["elemental Ge", "elemental Si"]}, "unpaired_electrons": {"+1": 1, "0": 0}, "capture_of_a_carrier": {"charge_before": 1, "captures": "electron", "zero_phonon_line_eV": 1.56, "relaxation_energy_eV": 0.29, "mean_phonon_energy_meV": 86, "huang_rhys_factor": 3.4, "classical_barrier_to_nonradiative_capture_eV": 1.38, "emission_peak_if_radiative_eV": 1.27, "emission_width_at_300_K_eV": 0.39}}, "ground_state": {"method": "r²SCAN", "program": "our DFT code", "energy_above_hull_meV_per_atom": 0, "magnetic_order": "none"}, "notes_on_the_results": {"notes": ["Charges from +4 to −2 were calculated, in a supercell of 72 atoms whose images lie 9.7 Å apart. There, at one mean-value k-point, away from Γ, VASP relaxed 22 defect structures with PBEsol, and then, with r²SCAN, the best at each charge that the defect held. A relaxation stops, often at its first step in the second functional, once it is predicted to gain under 4 meV more in the first or 8 meV in the second, and that gain is counted. One that runs out of steps may have up to 50 meV left. The size correction (after Kumagai and Oba) uses a static permittivity of 9.8.", "Aligned by the mean electrostatic potential, HSE06's valence-band top lies 0.50 eV below r²SCAN's, and its conduction-band bottom 0.01 eV above r²SCAN's, whose gap is 1.72 eV with the supercell's settings. Unless it is said below, a deep level stays put while those edges move, so its depth changes by that edge's shift.", "With r²SCAN, VASP also relaxed the states that are stable or nearly so in a larger supercell, of 144 atoms whose images lie 12.7 Å apart, and corrected them likewise. That changed their energies by −0.10 eV at +2, −0.02 eV at +1 and −0.06 eV at 0. The results include those changes, while the structures, the relaxation that follows a capture and any other state's energy are the first cell's. Counting from the valence-band top, the first cell alone gave (+2/+1) at 0.19 eV; (+1/0) at 0.71 eV. Not all of that is settled.", "It isn't clear whether one of its orbitals shifts with a band edge from r²SCAN to HSE06, which leaves its level (+2/+1) unsettled.", "At a charge of 0, it has 4 Si at 2.17 Å, where C had 4 Si at 1.89 Å. At a charge of +1, with one unpaired electron, it has 4 Si at 2.16 to 2.24 Å, where C had 4 Si at 1.89 Å. At a charge of +2, with two unpaired electrons, it has 4 Si at 2.18 to 2.24 Å, where C had 4 Si at 1.89 Å.", "At a charge of +1 the defect can capture an electron from the conduction-band bottom, which frees 1.56 eV. The atoms then move, by 0.7 amu^½ Å in mass-weighted distance, and give 0.29 eV to phonons, so the emission peaks at 1.27 eV. Of that relaxation, 0.10 eV is the correction for the cell's size, mostly for the ions' polarisation beyond it. The motion and its forces are only those within the cell. By the forces that set off that motion, the phonons' mean energy is 86 meV, and so the Huang–Rhys factor is 3.4. That makes the band 0.37 eV wide at half its height in the cold, and 0.39 eV at 300 K. The two states' parabolas cross 1.4 eV up, which is the classical barrier to capture without light. Any error in HSE06's gap passes into these energies. Stiff modes rule the phonons' mean energy, so the Huang–Rhys factor is a lower bound. In our tests in GaN, this method's emission peaks were 0.15 to 0.9 eV too low.", "The energy at a charge of +2 turns on whether one of its orbitals shifts with a band edge from r²SCAN to HSE06, so neither that nor its levels are settled. Whether a charge more positive than +1 is stable isn't known, since that turns on an energy that this method can't give.", "These numbers aren't settled, and are only for information. With the Fermi level at the valence-band top, the formation energy came out at 4.75 eV at a charge of +4, 3.67 eV at +3 and 3.26 eV at +2. Counted from the valence-band top, the runs put the level (+2/+1) at 0.26 eV.", "The supercell's shape and volume were held, and the strain around this Ge reaches its images, so the formation energies may be too high or too low.", "The functionals r²SCAN and HSE06 agree that this defect can turn positive (a donor level), but not on its charges: in r²SCAN it is stable at a charge of +1 and 0; in HSE06 at +2, +1 and 0. A level counts here however deep it is, and needn't dope the crystal. In r²SCAN a state at a disputed charge isn't counted, so that difference may not be real. Further charges may be stable in r²SCAN. The one level that can be compared is (+1/0): r²SCAN and HSE06 put it 30% and 22% of the way up their gaps, and differ by 8% of the gap. These results aren't independent: the hybrid starts from r²SCAN's structures and spins and tries no other charge, and r²SCAN takes HSE06's band edges. The defect wasn't calculated in DD-RSH-CAM.", "Across a series of dopants on C's site in this crystal, r²SCAN, HSE06 and DD-RSH-CAM only partly agree on the trend of the levels that all three give as values. Among 7 dopants, 14 pairs of those levels have the same charges and lie at least 5% of the gap apart in some functional, and all three put 10 of these pairs in the same order. That leaves out any level that one of them doesn't settle, on which they may agree less. On whether a dopant can turn positive, negative, both or neither anywhere in the gap, they agree for 7 of the 7 whose stable charges all three give."]}, "run_times": {"this_property": ["Our DFT code, r²SCAN single point (2 atoms, 432 k-points): 3 s on 4 vCPUs (AMD EPYC).", "Our DFT code, HSE06 single point with band energies (2 atoms, 432 k-points, bands at 1 k-point): 4 s on 16 vCPUs (AMD EPYC).", "Our DFT code, r²SCAN single point with band energies (2 atoms, 10×10×10 k-mesh, bands at 4 k-points): 3 s on 4 vCPUs (AMD EPYC).", "Our DFT code, r²SCAN DFPT Γ-point phonons, permittivity and Born charges with their ground state (2 atoms, 432 k-points, further k-points of its own for the field's response): 5 s on 4 vCPUs (AMD EPYC).", "pydefect, finite-size charge corrections, 30 runs: 1 to 3 s each on 4 vCPUs (AMD EPYC), summing to 70 s.", "Its runs, timed or not, include those on the perfect crystal, and any on an element, but not those behind its hull of competing phases."]}}